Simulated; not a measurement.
{"formula": "Ba2TaO5", "space_group": "Pnma", "property": "magnetic ground state among collinear orders", "method": {"name": "r²SCAN", "program": "dft", "known_error": "On insulators without a U in our tests, it told rightly whether a magnet has a net moment or is an antiferromagnet in 124 of 135, missed measured ordered moments by 0.4 μB on average, and gave an order to 9 of 22 that really have none. Its competing phases and elements may have used one too. Put on one zero, their energies agreed within 0.13 meV per atom in nine of ten, but about one magnetic run in fifty ended in another state."}, "notes": ["The moments are spins alone, and a site's is that within a sphere whose radius is about 0.4 of its atom's shortest bond.", "A label such as O1 counts that element's sites, in the structure's order.", "The values with spin–orbit coupling rest on a further run, with no atom moved and the spins started along c. All the others leave it out.", "Where the moments lie on non-metals, the gap in r²SCAN can be far narrower than a hybrid functional's."], "caution": "Some of these results are doubtful; see the notes after them.", "values": {"magnetic_order": "ferromagnetic", "kind_of_order_is_decided_in_this_method": false, "net_moment_μB_per_formula_unit": 1.0, "magnetisation_T": 0.091, "site_moments_μB": {"O1": 0.59, "O3": 0.36}, "with_spin_orbit": {"sizes_of_spin_moments_μB": {"O": {"from": 0.01, "to": 0.59}}, "net_spin_moment_μB_per_formula_unit": 1.0}, "without_it_on_the_same_k_points": {"sizes_of_spin_moments_μB": {"O": {"from": 0.01, "to": 0.59}}, "net_spin_moment_μB_per_formula_unit": 1.0}, "list_of_orders": [{"order": "parallel spins", "energy_meV_per_magnetic_atom": 0}, {"order": "spins opposed in none of the O1–O1 pairs at 2.93 Å, all of the O3–O3 pairs at 4.17 Å and all of the O1–O1 pairs at 6.88 Å", "energy_meV_per_magnetic_atom": 0.3}, {"order": "spins opposed in half of the O1–O1 pairs at 2.93 Å and half at 6.88 Å (0.5 μB on only 3/4 of the O)", "energy_meV_per_magnetic_atom": 8.3}]}, "structure": {"cell": {"a": 7.632, "b": 5.863, "c": 11.457}, "sites": [["Ba", "4c", 0.0205, 0.25, 0.2165], ["Ba", "4c", 0.3346, 0.25, 0.9158], ["Ta", "4c", 0.3034, 0.25, 0.5623], ["O", "4a", 0, 0, 0], ["O", "4c", 0.2248, 0.25, 0.402], ["O", "4c", 0.4955, 0.25, 0.6763], ["O", "8d", 0.1685, 0.0059, 0.6171]], "relaxed_in": "r²SCAN", "starting_structure": "a calculated one from the Alexandria database"}, "ground_state": {"method": "r²SCAN", "program": "dft", "energy_above_hull_meV_per_atom": 86}, "notes_on_the_results": {"notes": ["By their coarse meshes of k-points, the list's energies can be several meV off.", "The magnetic order is undecided, since the lowest states are too close to rank with confidence. One of them has opposed spins and no net moment, and the values are for another.", "This is the lowest state found from 37 collinear starts. The list's distances and energies, per magnetic atom, are from rougher runs with fewer k-points, on the structure relaxed from parallel spins. With the full k-points, and relaxed only where that promised a gain, the best other state lies 0.3 meV per magnetic atom higher. In the rougher runs, an opposed order at +0.3 meV per magnetic atom has a gap in r²SCAN that is 0.07 eV wider than parallel spins'. The list leaves out further states, from +16.4 up. The atoms that count as magnetic here are 2/5 of the O."]}}